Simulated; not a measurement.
{"formula": "Sc4RhZn2In", "space_group": "R-3m", "property": "optical response and colour of a metal", "method": {"name": "r²SCAN", "program": "dft", "known_error": "In our tests on 21 metals, its reflectance near 633 nm missed the measured one by 4 percentage points in the median, but by 19 to 28 in copper, TiN and AuAl₂, and in an earlier test by 38 in VN."}, "notes": ["The spectrum is that of independent particles, without local fields or spin–orbit coupling. The free electrons' damping isn't calculated, but taken as 0.1 eV. The transitions between bands are smeared by 0.1 eV, and their lifetimes, which would smooth peaks and dips, are left out.", "A reflectance is a flat surface's at normal incidence, and the colour is that of its mirror reflection in daylight. They and ε are means over polarisations. The film is free-standing and has that mean ε, and the sunlight is AM1.5G. The sphere is far smaller than the wavelength, and a value for a range is a mean over photon energy. The dip is the lowest clear local minimum from 390 to 750 nm, and its place is only rough.", "The lowest plasmon is taken as the first energy at which ε₁ rises through zero with an ε₂ under 2, or under 5 if that zero is sharp. The strongest peak of energy loss can lie far higher. Over 8 eV ε₁ often grazes zero, so the plasmon can be many eV wide, and another zero could have counted. Its energy hasn't been tested against measurement."], "structure": {"cell": {"a": 4.76, "c": 23.148}, "sites": [["Sc", "6c", 0, 0, 0.1163], ["Sc", "6c", 0, 0, 0.3689], ["Rh", "3a", 0, 0, 0], ["Zn", "6c", 0, 0, 0.2467], ["In", "3b", 0, 0, 0.5]], "relaxed_in": "r²SCAN", "starting_structure": "a calculated one from the Alexandria database"}, "values": {"unscreened_plasma_energy_of_free_electrons_eV": 3.51, "least_unscreened_plasma_energy_over_polarisations_eV": 3.22, "polarisation_of_plasmon_and_onset": "across c", "lowest_plasmon_eV": 13.05, "interband_onset_eV": null, "reflectance_percent": {"450 nm": 42, "550 nm": 45, "633 nm": 46, "650 nm": 47}, "permittivity_at_633_nm": {"ε1": 1.4, "ε2": 14}, "dip_in_reflectance": {"wavelength_nm": 480, "reflectance_percent": 41}, "interband_ε2": {"0.5 eV": 69, "0.75 eV": 48, "1 eV": 21, "1.25 eV": 18, "1.5 eV": 17, "2 eV": 14, "3 eV": 13, "5 eV": 9.2}, "colour_CIELAB": {"L*": 73, "a*": 2, "b*": 3, "C*": 4}, "sunlight_absorbed_by_an_opaque_piece_percent": 46, "daylight_through_a_10_nm_film_percent": 33, "width_of_hyperbolic_range_eV": 0.0, "absorption_of_a_small_sphere_in_water_um2_per_um3": {"400 to 700 nm": 17, "700 to 1350 nm": 7.7}, "mean_interband_ε2_from_800_to_2500_nm": 31}, "ground_state": {"method": "r²SCAN", "program": "dft", "energy_above_hull_meV_per_atom": 19, "magnetic_order": "none"}, "notes_on_the_results": {"notes": ["The free electrons' plasma energy is 3.51 eV (3.6 across c and 3.2 along c). The plasmon is given for light polarised across c, where the crystal conducts best. That polarisation's ε₁ first rises through zero at 1.78 eV, but with an ε₂ of 14 that is too damped to count as a plasmon. The lowest zero that is sharp, or has little loss, is the plasmon at 13.05 eV.", "For light polarised across c, the ε₂ of the transitions between bands is already over 1 at 0.3 eV, the lowest energy that is looked at, so no onset is given. A clear window, in which it stays under 1 just above the plasmon, is looked for only where the plasmon lies under 5 eV.", "At 633 nm, depending on the polarisation, it reflects 46% across c and 48% along c, a contrast of 2 points.", "The absorption of a small sphere of it in water has no strong, clear peak between 0.5 and 5 eV, but rises to 56 μm² per μm³ by 5 eV. The sphere's plasmon needs ε₁ near −3.5 and a small ε₂.", "From 3.42 eV to 3.73 eV, ε₁ is negative for one polarisation and positive for another. But to count as hyperbolic it has to be larger in size than ε₂ in both, and no such range is 0.05 eV wide. Within that stretch it comes nearest at 3.68 eV, where ε is 0.72 + 11i across c and −0.25 + 11i along c."]}, "run_times": {"this_property": ["r²SCAN single point with independent-particle optics (8 atoms, 500 k-points, 120 bands, k·p interpolation between the k-points): 74 s on 4 vCPUs (AMD EPYC)."]}}